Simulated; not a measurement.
{"formula": "Sr3Mg2Pd4", "space_group": "C2/m", "property": "Bader charges", "method": {"name": "r²SCAN, with Bader's analysis of the density", "program": "our DFT code", "known_error": "In our tests on over 100 crystals, our DFT code's and VASP's mean charges of an element differed by 0.01 e in the median, and by about 0.3 e at most, in perchlorates, where our DFT code's match a calculation with all the electrons."}, "notes": ["Sites are numbered by element in the order of the structure's list, and are given only where an element's atoms differ by 0.05 e or more.", "A Bader charge is not an oxidation state: in a salt it's usually smaller, and in an alloy it also counts how the atoms share the space.", "Our own script averages the atoms' charges, and gives any maximum of the density on a bond between two like atoms of a non-metal or metalloid to those atoms.", "Electrons between the atoms, as in an electride, count as an atom's unless the density has a maximum there."], "values": {"mean_charges_e": {"Sr": 1.31, "Mg": 1.32, "Pd": -1.64}, "charges_of_unlike_sites_e": {"Sr1": 1.36, "Sr2": 1.28, "Pd1": -1.69, "Pd2": -1.59}, "mean_basin_volumes_Å3": {"Sr": 21.3, "Mg": 9.9, "Pd": 34.6}}, "structure": {"cell": {"a": 11.125, "b": 4.459, "c": 9.077, "beta": 99.75}, "sites": [["Sr", "2a", 0, 0, 0], ["Sr", "4i", 0.3769, 0, 0.6171], ["Mg", "4i", 0.321, 0, 0.2106], ["Pd", "4i", 0.0896, 0, 0.6335], ["Pd", "4i", 0.2697, 0, 0.9099]], "relaxed_in": "r²SCAN", "starting_structure": "a calculated one from the Alexandria database"}, "ground_state": {"method": "r²SCAN", "program": "our DFT code", "energy_above_hull_meV_per_atom": 25, "magnetic_order": "none"}, "run_times": {"this_property": ["Our DFT code, r²SCAN single point with Bader charges (9 atoms, 450 k-points): 14 s on 16 vCPUs (AMD EPYC)."]}}